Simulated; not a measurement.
{"formula": "TaMnFeIr", "space_group": "F-43m", "property": "Bader charges", "method": {"name": "r²SCAN, with Bader's analysis of the density", "program": "our DFT code", "known_error": "In our tests on over 100 crystals, our DFT code's and VASP's mean charges of an element differed by 0.01 e in the median, and by about 0.3 e at most, in perchlorates, where our DFT code's match a calculation with all the electrons."}, "notes": ["A Bader charge is not an oxidation state: in a salt it's usually smaller, and in an alloy it also counts how the atoms share the space.", "Our own script averages the atoms' charges, and gives any maximum of the density on a bond between two like atoms of a non-metal or metalloid to those atoms.", "Electrons between the atoms, as in an electride, count as an atom's unless the density has a maximum there.", "The values leave out spin–orbit coupling.", "The remaining notes are on the crystal's structure and ground state.", "r²SCAN puts the magnetic metals Cr, Fe and Co too low in energy beside many of their compounds, so one that has been made can seem unstable, most of all where that element is among its competing phases.", "r²SCAN can give a metal moments that are too large, or that the real one lacks, and can choose the wrong order."], "structure": {"cell": {"a": 6.108}, "sites": [["Ta", "4a", 0, 0, 0], ["Mn", "4b", 0.5, 0.5, 0.5], ["Fe", "4c", 0.25, 0.25, 0.25], ["Ir", "4d", 0.75, 0.75, 0.75]], "relaxed_in": "r²SCAN", "starting_structure": "a calculated one from the Alexandria database"}, "values": {"mean_charges_e": {"Ta": 1.35, "Mn": 0.66, "Fe": -0.24, "Ir": -1.77}, "mean_basin_volumes_Å3": {"Ta": 13.0, "Mn": 10.6, "Fe": 12.7, "Ir": 20.7}}, "ground_state": {"method": "r²SCAN", "program": "our DFT code", "energy_above_hull_meV_per_atom": 23, "magnetic_order": "ferromagnetic"}, "run_times": {"this_property": ["Our DFT code, r²SCAN single point with Bader charges (4 atoms, 16×16×16 k-mesh, spin-polarised): 1.9 min on 4 vCPUs (Intel Xeon)."]}}